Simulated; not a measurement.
{"formula": "MgZrZn6", "space_group": "Amm2", "property": "optical response and colour of a metal", "method": {"name": "r²SCAN", "program": "dft", "known_error": "In our tests on 21 metals, its reflectance near 633 nm missed the measured one by 4 percentage points in the median, but by 19 to 28 in copper, TiN and AuAl₂, and in an earlier test by 38 in VN."}, "notes": ["The spectrum is that of independent particles, without local fields or spin–orbit coupling. The free electrons' damping isn't calculated, but taken as 0.1 eV. The transitions between bands are smeared by 0.1 eV, and their lifetimes, which would smooth peaks and dips, are left out.", "A reflectance is a flat surface's at normal incidence, and the colour is that of its mirror reflection in daylight. They and ε are means over polarisations. The film is free-standing and has that mean ε, and the sunlight is AM1.5G. The sphere is far smaller than the wavelength, and a value for a range is a mean over photon energy.", "The lowest plasmon is taken as the first energy at which ε₁ rises through zero with an ε₂ under 2, or under 5 if that zero is sharp. The strongest peak of energy loss can lie far higher. Over 8 eV ε₁ often grazes zero, so the plasmon can be many eV wide, and another zero could have counted. Its energy hasn't been tested against measurement."], "structure": {"cell": {"a": 4.257, "b": 6.428, "c": 9.339}, "sites": [["Mg", "2a", 0, 0, 0], ["Zr", "2b", 0.5, 0, 0.2546], ["Zn", "2a", 0, 0, 0.4492], ["Zn", "2b", 0.5, 0, 0.8038], ["Zn", "4d", 0, 0.2057, 0.7242], ["Zn", "4e", 0.5, 0.2051, 0.5321]], "relaxed_in": "r²SCAN", "starting_structure": "a calculated one from the Alexandria database"}, "values": {"unscreened_plasma_energy_of_free_electrons_eV": 4.67, "least_unscreened_plasma_energy_over_polarisations_eV": 4.38, "polarisation_of_plasmon_and_onset": "along a", "lowest_plasmon_eV": 13.77, "interband_onset_eV": null, "reflectance_percent": {"450 nm": 59, "550 nm": 60, "633 nm": 60, "650 nm": 60}, "permittivity_at_633_nm": {"ε1": -2.8, "ε2": 27}, "interband_ε2": {"0.5 eV": 70, "0.75 eV": 40, "1 eV": 34, "1.25 eV": 31, "1.5 eV": 30, "2 eV": 26, "3 eV": 16, "5 eV": 7.5}, "plasmonic_quality_−ε1/ε2_at_633_nm": 0.1, "colour_CIELAB": {"L*": 82, "a*": -1, "b*": 1, "C*": 1}, "sunlight_absorbed_by_an_opaque_piece_percent": 38, "daylight_through_a_10_nm_film_percent": 17, "width_of_hyperbolic_range_eV": 0.0, "absorption_of_a_small_sphere_in_water_um2_per_um3": {"400 to 700 nm": 12, "700 to 1350 nm": 4.7}, "mean_interband_ε2_from_800_to_2500_nm": 39}, "ground_state": {"method": "r²SCAN", "program": "dft", "energy_above_hull_meV_per_atom": 57, "magnetic_order": "none"}, "notes_on_the_results": {"notes": ["The free electrons' plasma energy is 4.67 eV (5.2 along a, 4.4 along b and 4.4 along c). The plasmon is given for light polarised along a, where the crystal conducts best. That polarisation's ε₁ first rises through zero at 1.48 eV, but with an ε₂ of 20 that is too damped to count as a plasmon. The lowest zero that is sharp, or has little loss, is the plasmon at 13.77 eV.", "For light polarised along a, the ε₂ of the transitions between bands is already over 1 at 0.3 eV, the lowest energy that is looked at, so no onset is given. A clear window, in which it stays under 1 just above the plasmon, is looked for only where the plasmon lies under 5 eV.", "At 633 nm, by axis, ε is 6.5 + 21i along a, −7.0 + 26i along b and −7.9 + 33i along c. Depending on the polarisation, it reflects 51% along a, 63% along b and 66% along c, a contrast of 15 points.", "The absorption of a small sphere of it in water has no strong, clear peak between 0.5 and 5 eV, but rises to 53 μm² per μm³ by 5 eV. The sphere's plasmon needs ε₁ near −3.5 and a small ε₂.", "From 0.88 eV to 2.62 eV, ε₁ is negative for one polarisation and positive for another. But to count as hyperbolic it has to be larger in size than ε₂ in both, and no such range is 0.05 eV wide. Within that stretch it comes nearest at 2.04 eV, where ε is 7.4 + 22i along a, −6.8 + 24i along b and −7.9 + 33i along c."]}, "run_times": {"this_property": ["r²SCAN single point with independent-particle optics (8 atoms, 480 k-points, 240-point k-mesh for the optics, 93 bands, k·p interpolation between the k-points): 66 s on 4 vCPUs (AMD EPYC)."]}}